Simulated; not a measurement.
{"formula": "FeSO4·H2O", "space_group": "C2/c", "property": "the elastic constants, and the bulk, shear and Young's moduli", "method": {"name": "small strains, starting from the crystal as relaxed in r²SCAN+rVV10", "program": "our DFT code", "run_in": "r²SCAN+rVV10", "as_run": ["Our DFT code strained the relaxed crystal, in r²SCAN+rVV10."], "by_quantity": ["bulk modulus: r²SCAN+rVV10, Hill's mean"], "in_general": "The cell is strained slightly along each independent direction, its atoms are relaxed, and the elastic constants are read from the stresses, in the ground state's own method and magnetic order. The moduli are Hill's means for a dense polycrystal at 0 K. They say how a perfect crystal gives at first, and nothing of when it yields or breaks. Our DFT code, VASP or ABINIT gives the forces and stresses, and our own scripts fit the constants to them. Outside our DFT code they also relax the atoms, and they correct VASP's stress for its cutoff."}, "notes": ["Our DFT code strained the relaxed crystal, in r²SCAN+rVV10."], "structure": {"cell": {"a": 6.997, "b": 7.543, "c": 7.518, "beta": 116.37}, "sites": [["Fe", "4c", 0.25, 0.25, 0], ["H", "8f", 0.0846, 0.0299, 0.7054], ["S", "4e", 0, 0.4057, 0.25], ["O", "4e", 0, 0.8942, 0.25], ["O", "8f", 0.0129, 0.2955, 0.0947], ["O", "8f", 0.1926, 0.4777, 0.8385]], "relaxed_in": "r²SCAN+rVV10", "starting_structure": "a measured one from the Crystallography Open Database"}, "values": {"bulk_modulus_in_GPa": 57, "shear_modulus_in_GPa": 26, "Young's_modulus_in_GPa": 67}, "notes_on_the_results": {"notes": ["Elastic constants in GPa (atoms relaxed under strains of about 1%, x along a and y in the plane of a and b): C₁₁ = 135, C₁₂ = 62.9, C₁₃ = 39.0, C₂₂ = 79.9, C₂₃ = 29.3, C₃₃ = 73.5, C₄₄ = 25.3, C₅₅ = 35.3, C₆₆ = 26.9, C₁₅ = −26.9, C₂₅ = −2.6, C₃₅ = −1.7, C₄₆ = 7.7.", "A polycrystal, by Hill's mean: bulk modulus 56.8 GPa, shear modulus 25.6 GPa, Young's modulus 66.8 GPa, Poisson's ratio 0.30."]}, "run_times": {"this_calculation": ["Our DFT code, r²SCAN+rVV10 relaxation in a fixed cell for the elastic constants, 9 runs (36 atoms, 56 k-points, spin-polarised): from 29 s to 73 s (both of those: 6 steps) on 16 vCPUs, summing to 7.1 min."]}}